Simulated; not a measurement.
{"title": "GaCl₃(g) + H* → GaCl₂* + HCl(g), at a surface N adatom on H-covered GaN(0001)-2×2 with N adatoms", "sort": "exchange with a surface group", "process": "epitaxy on GaN from the vapour, or its doping, pretreatment or contamination", "equation": "GaCl₃(g) + H* → GaCl₂* + HCl(g)", "surface": "H-covered GaN(0001)-2×2 with N adatoms: the face that ends in Ga, with one adatom over a hollow and one rest atom in each 2×2 unit. Each dangling bond bears H. The site is a surface N atom. In the equation, * marks a group on the surface.", "molecules": ["gallium trichloride"], "series": [{"series": "exchange with a surface group, as the reaction changes (crystal: GaN; face: (0001)-2×2 with N adatoms; cover of the other sites: H; at a surface N adatom)", "what_changes": "the reaction", "here": "GaCl₃(g) + H* → GaCl₂* + HCl(g)"}, {"series": "exchange with a surface group, as the face changes (reaction: GaCl₃(g) + H* → GaCl₂* + HCl(g); crystal: GaN; cover of the other sites: H)", "what_changes": "the face", "here": "(0001)-2×2 with N adatoms, at a surface N adatom"}, {"series": "exchange with a surface group, as the crystal changes (reaction: GaCl₃(g) + H* → GaCl₂* + HCl(g); face: (0001)-2×2 with N adatoms; cover of the other sites: H; at a surface N adatom)", "what_changes": "the crystal", "here": "GaN"}], "method": {"slab": "The slab has 8 atomic layers, and was built at the bulk's r²SCAN+rVV10 lattice constants. Its lowest two layers are held, as is the underside's ending of H on three dangling bonds in four and BF₃ on the fourth. The top's reconstruction and cover were chosen, and weren't tested against others. For this record DFT relaxed all but the 45 held atoms of the slab's 126 (Ga₄₈B₃N₅₁H₁₅F₉), in a periodic cell of 11.01 by 11.01 Å at 120° (1.05 nm²) that is 27.5 Å high.", "dft": "Plane-wave PAW DFT in our DFT code, with a cutoff of 570 eV (around which the plane waves fade out), a 2×2 mesh of k-points shifted from Γ by 0.5 and 0.5 of a step, Gaussian smearing of 0.02 eV and a dipole correction. Each gas is one molecule in a box, at the same cutoff. Structures were converged on r²SCAN+rVV10's own forces, to 0.03 eV/Å unless a doubt says otherwise, by our optimiser, in which a learned potential only chooses the next point. Each energy is then a single point with a search for lower electronic states, magnetic ones included. The values in HSE06-D3(BJ), rev-vdW-DF2, RPBE and ωB97M-V are such single points on r²SCAN+rVV10's structures, and not those methods' own minima or saddles. RPBE has no dispersion term, so can put a state that dispersion binds, as it does a large adsorbed molecule, far too high.", "search": "Paths were searched with the potential PET-MAD (PET-MAD-S 1.6, learned from r²SCAN without spin), with D3(BJ) added. From 1 choice of reacting atoms it relaxed 110 poses with the bonds half made, tried to climb from 16 of them to saddles, and drove the bonds from 26 other starts, and found 2 paths, repeats included. 2 of the lowest paths were then tried in DFT. The record gives one that runs downhill from the gas if there is one, and otherwise the lowest, preferring those without side reactions. Each saddle has a negative curvature in DFT, and was followed down on both sides. A lower path, or another reaction altogether, may exist. Any barrier between the gas and the path's start wasn't searched for in DFT.", "zero_point_terms": "They are harmonic, from the vibrations of 9 atoms at and around the reacting bonds, with all the others held. Each is for r²SCAN+rVV10's own states, and needn't suit a method whose value is between others.", "warnings": "The optimiser's points go through the program's interface for dynamics, which can warn of a trajectory's energy whenever the search jumps to an unrelated structure. A real change of electronic state at a given structure shows against its single point, and is then listed as a doubt."}, "known_errors": ["This sort of step hasn't been checked against measurements. Where 17 of our saddles' energies from the gas were set against experiments, mostly for small molecules on silicon and metals, r²SCAN+rVV10 was off by 0.38 eV on average (70% of their mean size), and too low in 16. On the same structures the error was 0.30 eV (55%) in rev-vdW-DF2, 0.28 eV (51%) in RPBE.", "In 94 random steps of this kind, a second search with two to four times the tries found a path more than 0.1 eV lower, or one with no barrier, in 6, where barriers averaged 1.0 eV. Six slower ones hadn't ended, and neither search can find a mechanism that wasn't among its routes.", "On our structures, mostly of non-metals, VASP's single points repeated 133 of r²SCAN+rVV10's barriers to 0.008 eV on average (1% of their mean size), and 159 reaction energies to 0.012 eV (1%). A finer k-mesh moved such values by under 0.01 eV on average (under 1%), and by 0.17 eV at most.", "Energies are electronic ones, extrapolated to no smearing, with no zero-point, thermal or entropy terms and no spin–orbit coupling. They hold for this slab and coverage, and the slab's size wasn't varied for this case."], "doubts": ["Some of these results are doubtful; see the notes after them."], "reacting_bonds": {"site_and_mechanism": "the molecule's Cl atom bonds to the surface group's H atom, and the rest of the molecule stays on the surface", "bonds_to_form": ["Cl128–H125"], "bonds_to_break": ["N119–H125"], "pairs_that_the_search_drew_together": ["Ga127–N119"], "bonds_free_to_break_or_stay": ["Ga127–Cl128"]}, "outcome": "One saddle was found on the path. The path's largest rise is from the path's start to the products apart.", "values": [{"quantity": "barrier", "definition": "The energy of the saddle less that of the path's start.", "eV": {"r²SCAN+rVV10": 3.3, "HSE06-D3(BJ)": 3.36, "rev-vdW-DF2": 2.96, "RPBE": 2.82, "ωB97M-V": 3.39}, "agreement": "The slab's 4 methods with dispersion span 0.43 eV, or 13% of r²SCAN+rVV10's value.", "zero_point_term_to_add_eV": {"r²SCAN+rVV10": -0.13}}, {"quantity": "saddle's energy from the gas", "definition": "The energy of the saddle less that of the reactants apart. It's negative where the saddle lies below the gas's level.", "eV": {"r²SCAN+rVV10": -0.04, "HSE06-D3(BJ)": -0.21, "rev-vdW-DF2": 0.12, "RPBE": 1.06, "ωB97M-V": -0.1}, "agreement": "The slab's 4 methods with dispersion disagree on the sign, and span 0.33 eV. RPBE, without dispersion, has the opposite sign to r²SCAN+rVV10.", "zero_point_term_to_add_eV": {"r²SCAN+rVV10": -0.1}}, {"quantity": "reverse barrier", "definition": "The energy of the saddle less that of the path's end.", "eV": {"r²SCAN+rVV10": 0.0, "HSE06-D3(BJ)": 0.0, "rev-vdW-DF2": 0.01, "RPBE": 0.01, "ωB97M-V": -0.03}, "agreement": "The slab's 4 methods with dispersion lie on both sides of zero, and span 0.04 eV.", "zero_point_term_to_add_eV": {"r²SCAN+rVV10": -0.01}}, {"quantity": "largest rise", "definition": "Each method's own largest rise from one state to a later one, between the reactants and the products, among the states that it calculated. In r²SCAN+rVV10 it's from the path's start to the products apart.", "eV": {"r²SCAN+rVV10": 3.79, "HSE06-D3(BJ)": 3.86, "rev-vdW-DF2": 3.35, "RPBE": 2.82, "ωB97M-V": 3.85}, "agreement": "The slab's 4 methods with dispersion span 0.51 eV, or 13% of r²SCAN+rVV10's value.", "zero_point_term_to_add_eV": {"r²SCAN+rVV10": -0.16}}, {"quantity": "adsorption energy", "definition": "The energy of the path's start less that of the reactants apart. It's negative where the gas binds. The value includes a change of the surface's own, in which Ga6–N119 and Ga7–N119 parted. Only places near the reacting sites were searched.", "eV": {"r²SCAN+rVV10": -3.34, "HSE06-D3(BJ)": -3.57, "rev-vdW-DF2": -2.83, "RPBE": -1.76, "ωB97M-V": -3.49}, "agreement": "The slab's 4 methods with dispersion agree on the sign, and span 0.74 eV, or 22% of r²SCAN+rVV10's value. RPBE, without dispersion, has the same sign as r²SCAN+rVV10.", "zero_point_term_to_add_eV": {"r²SCAN+rVV10": 0.03}}, {"quantity": "reaction energy", "definition": "The energy of the products apart less that of the reactants apart. It's negative where the step releases energy. The surface after was relaxed from this path's end, and may not be in its lowest form.", "eV": {"r²SCAN+rVV10": 0.44, "HSE06-D3(BJ)": 0.29, "rev-vdW-DF2": 0.52, "RPBE": 1.04, "ωB97M-V": 0.37}, "agreement": "The slab's 4 methods with dispersion agree on the sign, and span 0.23 eV, or 52% of r²SCAN+rVV10's value. RPBE, without dispersion, has the same sign as r²SCAN+rVV10.", "zero_point_term_to_add_eV": {"r²SCAN+rVV10": -0.13}}, {"quantity": "reaction energy to the lowest product found", "definition": "The same equation's energy, to the lowest product of a separate search over sites and conformers, which a learned potential proposed and DFT relaxed. No path to that product was calculated. This case's series take this value. In it N119 is bonded to Ga127, Ga10, Ga7 and Ga6; Ga127 is bonded to N119, Cl129 and Cl130.", "eV": {"r²SCAN+rVV10": 0.3, "HSE06-D3(BJ)": 0.15, "rev-vdW-DF2": 0.32, "RPBE": 0.67, "ωB97M-V": 0.26}, "agreement": "The slab's 4 methods with dispersion agree on the sign, and span 0.17 eV, or 57% of r²SCAN+rVV10's value. RPBE, without dispersion, has the same sign as r²SCAN+rVV10."}, {"quantity": "reaction energy before anything leaves", "definition": "The energy of the path's end less that of the reactants apart.", "eV": {"r²SCAN+rVV10": -0.04, "HSE06-D3(BJ)": -0.21, "rev-vdW-DF2": 0.12, "RPBE": 1.06, "ωB97M-V": -0.06}, "agreement": "The slab's 4 methods with dispersion disagree on the sign, and span 0.33 eV. RPBE, without dispersion, has the opposite sign to r²SCAN+rVV10.", "zero_point_term_to_add_eV": {"r²SCAN+rVV10": -0.09}}, {"quantity": "desorption energy of what leaves", "definition": "The energy of the products apart less that of the path's end. It includes the surface's relaxation afterwards, and no barrier to it was searched for.", "eV": {"r²SCAN+rVV10": 0.48, "HSE06-D3(BJ)": 0.5, "rev-vdW-DF2": 0.4, "RPBE": -0.02, "ωB97M-V": 0.43}, "agreement": "The slab's 4 methods with dispersion agree on the sign, and span 0.10 eV, or 21% of r²SCAN+rVV10's value.", "zero_point_term_to_add_eV": {"r²SCAN+rVV10": -0.04}}], "rate_constants": {"about": "log₁₀ of rates in s⁻¹ over one saddle at one site, by harmonic transition-state theory. Each takes its method's energies, and r²SCAN+rVV10's quantum vibrations of the atoms that the zero-point terms cover, with those under 50 cm⁻¹ raised to that. The spread is that of the methods with dispersion. It isn't the whole error, since tunnelling, other paths, anharmonic motion and the other atoms' entropy are left out. None is given where a barrier is too low for the theory, or from a molecule that the method binds by under 3kT. They haven't been checked against measurements, and aren't rates of growth or etching.", "tables": [{"of": "From the gas over the saddle. It's for a free site and an ideal gas at 1 Torr, and holds while adsorbed molecules mostly desorb again. None is given where they would mostly fill the site. The products lie above this saddle, so the whole step can be far slower.", "rates": [{"celsius": 1100, "log10_per_second": {"r²SCAN+rVV10": null, "HSE06-D3(BJ)": null, "rev-vdW-DF2": 2.2, "RPBE": -1.2, "ωB97M-V": null}}]}, {"of": "From the path's start over the saddle. The molecule can desorb instead, so this doesn't rank gases by how readily they react. The products lie above this saddle, so the whole step can be far slower.", "rates": [{"celsius": 700, "log10_per_second": {"r²SCAN+rVV10": -2.6, "HSE06-D3(BJ)": -2.8, "rev-vdW-DF2": -0.8, "RPBE": -0.1, "ωB97M-V": -3.0}, "spread_in_decades": 2.2}, {"celsius": 900, "log10_per_second": {"r²SCAN+rVV10": 0.3, "HSE06-D3(BJ)": 0.1, "rev-vdW-DF2": 1.8, "RPBE": 2.4, "ωB97M-V": -0.1}, "spread_in_decades": 1.9}, {"celsius": 1100, "log10_per_second": {"r²SCAN+rVV10": 2.3, "HSE06-D3(BJ)": 2.1, "rev-vdW-DF2": 3.6, "RPBE": 4.1, "ωB97M-V": 2.0}, "spread_in_decades": 1.6}]}]}, "states": {"about": "All of these are r²SCAN+rVV10's, unless a key names another method. An atom's number is its place in the cell, and a bonded neighbour is any atom within about 1.3 times the sum of the covalent radii, which at a saddle can be a mere contact. Energies count from the surface before the step, with any arriving gas far away. An imaginary wavenumber is from DFT's curvature along a direction that the optimiser's model gave, so its size is a lower limit. Stiff vibrations are the harmonic ones above 1300 cm⁻¹, of the atoms around the reacting bonds alone. A slab's gap and edges are those of the whole thin slab at its k-points, surface states and underside included, so they aren't the material's own. Those points omit Γ, so they can overstate even the slab's gap, and serve only to compare states. Where a molecule has no bound empty level, its LUMO is a state of its box. The dipole is the whole cell's, and is positive where its positive end is on top.", "in_order": [{"state": "the surface before the step", "is": "a minimum", "lengths_Å": {"N119–H125": 1.02}, "stiff_vibrations_per_cm": [3512], "bonded_neighbours_Å": {"N119": "H125 1.02, Ga10 2.06, Ga7 2.06, Ga6 2.06", "H125": "N119 1.02"}, "bader_charges_e": {"N119": -1.41, "H125": 0.37}, "gap_eV": {"r²SCAN+rVV10": 2.74, "HSE06-D3(BJ)": 3.58}, "band_edges_from_the_vacuum_eV": {"r²SCAN+rVV10": {"highest_filled": -5.55, "lowest_empty": -2.81}, "HSE06-D3(BJ)": {"highest_filled": -6.02, "lowest_empty": -2.44}}, "dipole_e_Å": 1.57}, {"state": "the arriving gas", "is": "a molecule of GaCl₃", "lengths_Å": {"Ga127–Cl128": 2.1}, "bonded_neighbours_Å": {"Ga127": "Cl129 2.10, Cl128 2.10, Cl130 2.10", "Cl128": "Ga127 2.10"}, "bader_charges_e": {"Ga127": 1.61, "Cl128": -0.54}, "homo_lumo_gap_eV": {"r²SCAN+rVV10": 5.66, "HSE06-D3(BJ)": 6.61}}, {"state": "the path's start", "is": "a minimum", "energy_eV": -3.34, "lengths_Å": {"Cl128–H125": 3.87, "N119–H125": 1.02, "Ga127–N119": 1.81, "Ga127–Cl128": 2.37}, "stiff_vibrations_per_cm": [3504], "bonded_neighbours_Å": {"N119": "H125 1.02, Ga127 1.81, Ga10 1.88", "H125": "N119 1.02", "Ga127": "N119 1.81, Cl129 2.12, Cl130 2.32, Cl128 2.37", "Cl128": "Ga6 2.34, Ga127 2.37"}, "bader_charges_e": {"N119": -1.44, "H125": 0.36, "Ga127": 1.65, "Cl128": -0.63, "sum over the atoms from the gas": -0.18}, "gap_eV": {"r²SCAN+rVV10": 3.01, "HSE06-D3(BJ)": 3.88}, "dipole_e_Å": 0.95, "other_bonds_since_the_reactants": "Ga6–Cl128 and Ga7–Cl130 formed, and Ga6–N119 and Ga7–N119 parted"}, {"state": "the saddle", "is": "a saddle", "energy_eV": -0.04, "lengths_Å": {"Cl128–H125": 1.31, "N119–H125": 2.56, "Ga127–N119": 1.76, "Ga127–Cl128": 3.61}, "angles_deg": {"N119–H125–Cl128": 115, "Ga127–Cl128–H125": 66}, "imaginary_wavenumber_per_cm": 153, "stiff_vibrations_per_cm": [2512], "bonded_neighbours_Å": {"N119": "Ga127 1.76, Ga10 1.99, Ga6 2.00", "H125": "Cl128 1.31", "Ga127": "N119 1.76, Cl129 2.10, Cl130 2.30", "Cl128": "H125 1.31"}, "bader_charges_e": {"N119": -1.54, "H125": 0.35, "Ga127": 1.54, "Cl128": -0.39}, "gap_eV": {"r²SCAN+rVV10": 2.73, "HSE06-D3(BJ)": 3.65}, "dipole_e_Å": 1.18, "other_bonds_since_the_reactants": "Ga7–Cl130 formed, and Ga7–N119 parted"}, {"state": "the path's end", "is": "a minimum", "energy_eV": -0.04, "lengths_Å": {"Cl128–H125": 1.33, "N119–H125": 2.75, "Ga127–N119": 1.76, "Ga127–Cl128": 3.65}, "stiff_vibrations_per_cm": [2284], "bonded_neighbours_Å": {"N119": "Ga127 1.76, Ga10 1.98, Ga6 2.00", "H125": "Cl128 1.33", "Ga127": "N119 1.76, Cl129 2.10, Cl130 2.30", "Cl128": "H125 1.33"}, "bader_charges_e": {"N119": -1.54, "H125": 0.35, "Ga127": 1.54, "Cl128": -0.41}, "gap_eV": {"r²SCAN+rVV10": 2.69, "HSE06-D3(BJ)": 3.62}, "dipole_e_Å": 1.18, "other_bonds_since_the_reactants": "Ga7–Cl130 formed, and Ga7–N119 parted"}, {"state": "the surface after the step", "is": "a minimum", "lengths_Å": {"Ga127–N119": 1.76}, "bonded_neighbours_Å": {"N119": "Ga127 1.76, Ga10 1.99, Ga6 1.99", "Ga127": "N119 1.76, Cl129 2.11, Cl130 2.29"}, "bader_charges_e": {"N119": -1.55, "Ga127": 1.54}, "gap_eV": {"r²SCAN+rVV10": 2.64, "HSE06-D3(BJ)": 3.56}, "band_edges_from_the_vacuum_eV": {"r²SCAN+rVV10": {"highest_filled": -5.93, "lowest_empty": -3.29}, "HSE06-D3(BJ)": {"highest_filled": -6.47, "lowest_empty": -2.91}}, "dipole_e_Å": 1.26, "other_bonds_since_the_reactants": "Ga7–Cl130 formed, and Ga7–N119 parted"}, {"state": "the leaving gas", "is": "a molecule of HCl", "lengths_Å": {"Cl128–H125": 1.28}, "stiff_vibrations_per_cm": [2971], "bonded_neighbours_Å": {"H125": "Cl128 1.28", "Cl128": "H125 1.28"}, "bader_charges_e": {"H125": 0.29, "Cl128": -0.29}, "homo_lumo_gap_eV": {"r²SCAN+rVV10": 7.77, "HSE06-D3(BJ)": 8.29}}]}, "structures": {"about": "Positions in Å of the reacting groups and the atoms that hold them, with the vacuum along +z. The slab is periodic in its plane, so two bonded atoms may be printed a cell apart. The minima and saddles are r²SCAN+rVV10's.", "the path's start": "Ga6 3.70 3.15 16.36; Ga7 0.88 4.78 16.34; Ga10 3.69 6.40 16.52; N119 3.62 6.47 18.39; H125 4.48 6.82 18.81; Ga127 2.94 5.15 19.41; Cl128 3.74 3.03 18.70; Cl129 2.93 4.99 21.53; Cl130 0.76 4.79 18.71", "the saddle": "Ga6 3.68 3.36 16.49; Ga7 0.86 4.77 16.33; Ga10 3.68 6.18 16.49; N119 3.56 4.78 17.89; H125 5.61 3.61 18.88; Ga127 2.55 4.75 19.34; Cl128 5.37 2.48 19.50; Cl129 2.60 4.78 21.44; Cl130 0.34 4.75 18.73", "the path's end": "Ga6 3.68 3.36 16.49; Ga7 0.87 4.77 16.34; Ga10 3.67 6.18 16.48; N119 3.53 4.79 17.88; H125 5.86 3.65 18.80; Ga127 2.56 4.76 19.35; Cl128 5.47 2.57 19.46; Cl129 2.62 4.80 21.45; Cl130 0.34 4.73 18.74"}, "notes_on_the_results": {"doubts": ["At the saddle none of the step's own bonds is clearly forming or breaking: each is either well beyond a bond's length or little changed by the unstable mode, in which H125 moves most. So it's either a very loose saddle or that of another motion on the way, such as a group's turning. Values that rest on it are this path's, and a better path may lie lower."]}, "run_times": ["relaxations with the learned potential PET-MAD and D3(BJ) (126 atoms): 47 s on 8 vCPUs (AMD EPYC).", "search for the step's paths with the learned potential PET-MAD and D3(BJ) (130 atoms): 6,460 s on 16 vCPUs (AMD EPYC).", "r²SCAN+rVV10 relaxation in our DFT code, with the learned potential PET-MAD choosing the steps, 6 runs (126 to 130 atoms): 64 to 721 s each on 16 vCPUs (AMD EPYC, Intel Xeon).", "r²SCAN+rVV10 single point in our DFT code, with a search for lower electronic states, 9 runs (126 to 130 atoms): 110 to 543 s each on 16 vCPUs (AMD EPYC).", "r²SCAN+rVV10 relaxation of a molecule in our DFT code, with the learned potential PET-MAD choosing the steps, 2 runs (2 to 4 atoms): 13 to 28 s each on 8 vCPUs (AMD EPYC).", "r²SCAN+rVV10 single point of a molecule in our DFT code, with a search for lower electronic states, 2 runs (2 to 4 atoms): 12 to 22 s each on 8 vCPUs (AMD EPYC).", "r²SCAN+rVV10 search for saddles and their ends in our DFT code, with the learned potential PET-MAD choosing the steps (130 atoms): 664 s on 16 vCPUs (AMD EPYC).", "search for the lowest product with the learned potential PET-MAD and D3(BJ) (130 atoms): 345 s on 16 vCPUs (AMD EPYC).", "rev-vdW-DF2 single point in our DFT code, with a search for lower electronic states, 2 runs (126 to 128 atoms): 88 to 106 s each on 16 vCPUs (AMD EPYC).", "RPBE single point in our DFT code, with a search for lower electronic states, 2 runs (126 to 128 atoms): 93 to 124 s each on 16 vCPUs (AMD EPYC).", "HSE06-D3(BJ) single point in our DFT code, with a search for lower electronic states (128 atoms): 29 s on one H100.", "ωB97M-V single point in our DFT code, with a search for lower electronic states (128 atoms): 71 s on one H100.", "rev-vdW-DF2 single point of a molecule in our DFT code, with a search for lower electronic states, 2 runs (2 to 4 atoms): 14 to 19 s each on 8 vCPUs (AMD EPYC).", "RPBE single point of a molecule in our DFT code, with a search for lower electronic states, 2 runs (2 to 4 atoms): 8 to 11 s each on 8 vCPUs (AMD EPYC).", "HSE06-D3(BJ) single point of a molecule in our DFT code, with a search for lower electronic states, 2 runs (2 to 4 atoms): 15 to 22 s each on 8 vCPUs (AMD EPYC).", "ωB97M-V single point of a molecule in our DFT code, with a search for lower electronic states, 2 runs (2 to 4 atoms): 39 to 66 s each on 8 vCPUs (AMD EPYC).", "HSE06-D3(BJ) single point in our DFT code, with a search for lower electronic states (126 atoms): 30 s on one H200.", "ωB97M-V single point in our DFT code, with a search for lower electronic states (126 atoms): 78 s on one H200.", "rev-vdW-DF2 single points on 4 structures in our DFT code, with a search for lower electronic states (130 atoms): 470 s on 16 vCPUs (AMD EPYC).", "RPBE single points on 4 structures in our DFT code, with a search for lower electronic states (130 atoms): 396 s on 16 vCPUs (AMD EPYC).", "HSE06-D3(BJ) single points on 4 structures in our DFT code, with a search for lower electronic states (130 atoms): 115 s on one H200.", "ωB97M-V single points on 4 structures in our DFT code, with a search for lower electronic states (130 atoms): 249 s on one H200.", "r²SCAN+rVV10 force constants by finite differences in our DFT code, 5 runs (126 to 130 atoms): 408 to 783 s each on 16 vCPUs (AMD EPYC).", "r²SCAN+rVV10 force constants by finite differences in our DFT code, 2 runs (2 to 4 atoms): 29 to 98 s each on 8 vCPUs (AMD EPYC)."]}